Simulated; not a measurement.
{"formula": "KNiPO4", "space_group": "Pna2_1", "property": "relaxed structure and formation energy", "method": {"name": "r²SCAN+U (U = 2.4 eV on Ni)", "program": "dft", "known_error": "On oxides and halides with a U in our tests, it missed measured formation enthalpies by 0.03 eV per atom and volumes by 1% on average. Its competing phases and elements may have used any of our builds. Put on one zero, their energies agreed within 0.13 meV per atom in nine of ten, but about one magnetic run in fifty ended in another state."}, "notes": ["A learned potential took the relaxation's first steps, and DFT finished it. No distortion of lower symmetry was looked for, except any that an order of spins or orbitals brings, so the crystal may be unstable against one.", "The hull is built from a list of measured and predicted phases of these elements, in the same method. Most of those were relaxed by a learned potential and then loosely by DFT, which in a few left the potential's cell as it was.", "The energies of the metals with a U, and of O₂, F₂ and Cl₂, each have a shift that is fitted to measured formation enthalpies.", "A label such as O1 counts that element's sites, in the structure's order.", "The formation energy is relative to bcc K, Ni's fitted energy, black P (measured enthalpies usually start from red P or else from white P, which lies higher) and O₂'s fitted energy.", "A real form can lie above another if it is made at high pressure or temperature. DFT can also misrank two forms, as r²SCAN puts rutile above anatase, and hcp Co above bcc.", "In our tests on oxides of divalent Mn or Ni, the gap in r²SCAN with a U was mostly too narrow, by up to 1.8 eV.", "r²SCAN+U can choose the wrong magnetic order, or give one to a crystal that really has none."], "values": {"formation_energy_eV_per_atom": -2.204, "energy_above_hull_meV_per_atom": 28, "band_gap_eV": 3.53, "gap_is_direct": false, "least_direct_gap_eV": 3.56, "density_g_per_cm3": 3.26, "volume_Å3_per_atom": 14.03, "magnetic_order": "antiferromagnetic", "kind_of_order_is_decided_in_this_method": true, "net_moment_μB_per_formula_unit": 0.0, "dimensions_of_bonding": 3, "is_polar": true, "nearest_neighbours_Å": {"P–O": 1.53, "Ni–O": 1.98, "K–O": 2.62}, "neighbours": {"K": "7 O at 2.62 to 2.99 Å", "Ni": "5 O at 1.98 to 2.13 Å [distorted NiO₅ square pyramid]", "P": "4 O (2 at 1.53, 1 at 1.54 and 1 at 1.57 Å)", "O1": "1 P at 1.57 Å, 2 Ni at 2.01 and 2.13 Å and 1 K at 2.73 Å", "O2, O3 and O4": "1 P at 1.53 to 1.54 Å, 1 Ni at 1.98 to 2.08 Å (P–O–Ni 94 to 140°) and 2 K at 2.62 to 2.99 Å"}, "shortest_distances_of_other_pairs_Å": {"K–Ni": 3.57, "Ni–Ni": 3.71}, "lowest_mixture_of_other_formulas": [{"formula": "K4Ni7(PO4)6", "space_group": "Cm", "share_of_atoms": 0.732, "formation_energy_eV_per_atom": -2.161, "structure_is_by_analogy": true}, {"formula": "K4P2O7", "space_group": "C2", "share_of_atoms": 0.232, "formation_energy_eV_per_atom": -2.527, "structure_is_by_analogy": true}, {"formula": "NiO", "space_group": "Fm-3m", "share_of_atoms": 0.036, "formation_energy_eV_per_atom": -1.234, "structure_is_from": "the Materials Project"}], "energy_above_that_mixture_meV_per_atom": 9}, "measured": ["Measured at an unlisted temperature: a = 8.640 Å, b = 9.280 Å and c = 4.930 Å (Doklady Akademii Nauk SSSR 208, 346, 1973; COD 1530305). The relaxed volume is 0.7% smaller. In the measured cell, the relaxed fractional coordinates put every atom within 0.10 Å of its measured place.", "Measured: volume 14.12 Å³/atom (diffraction)."], "structure": {"cell": {"a": 8.653, "b": 9.251, "c": 4.906}, "sites": [["K", "4a", -0.0006, 0.1849, 0], ["Ni", "4a", 0.154, 0.5427, 0.023], ["P", "4a", 0.2095, 0.374, 0.4569], ["O", "4a", 0.0478, 0.4161, 0.3342], ["O", "4a", 0.1827, 0.9826, 0.8121], ["O", "4a", 0.2121, 0.3858, 0.7679], ["O", "4a", 0.2459, 0.2181, 0.3731]], "relaxed_in": "r²SCAN+U (U = 2.4 eV on Ni)", "before_relaxation": {"source": "a measured one from the Crystallography Open Database", "space_group": "Pna2_1", "cell": {"a": 8.64, "b": 9.28, "c": 4.93}, "sites": [["K", "4a", 0.001, 0.184, 0], ["Ni", "4a", 0.154, 0.543, 0.024], ["P", "4a", 0.209, 0.374, 0.461], ["O", "4a", 0.047, 0.416, 0.338], ["O", "4a", 0.185, 0.981, 0.818], ["O", "4a", 0.214, 0.388, 0.773], ["O", "4a", 0.235, 0.22, 0.378]]}}, "notes_on_the_results": {"notes": ["Through its 5 O, Ni shares an edge with 1 P, and corners with 2 Ni (Ni–O–Ni 127°) and 3 P. Through its 4 O, P shares an edge with 1 Ni, and corners with 3 Ni. That count leaves out K.", "The crystal lies 28 meV per atom above another structure of this formula, one from OQMD in space group R-3. That structure has a formation energy of −2.231 eV per atom and 13.5 Å³ per atom, and is listed with 14 atoms in its primitive cell. On its own mesh of k-points, that structure's gap is 4.3 eV in r²SCAN+U (a full calculation may find another magnetic order, and a gap that differs by about 1 eV).", "The relaxed crystal is itself among the listed phases, one from the Materials Project, and the Materials Project or the COD lists a sample in its space group.", "Occupations of the d shells' natural orbitals, out of 1 for each spin, with U = 2.4 eV on Ni: Ni, majority 1.00 × 3, 0.99 × 2 and minority 1.00 × 3, 0.15, 0.10.", "The band gap is indirect, from the zone-boundary point k = (0.5, 0.5, 0.5) to Γ. The least direct gap lies at the zone-boundary point k = (0.5, 0.5, 0.5). Here k is in the reciprocal axes of the conventional cell."]}, "run_times": {"relaxation_and_ground_state": ["The learned potential PET-OMat, first guess at the structure, which DFT may not use (28 atoms): 10 s on 4 vCPUs (Intel Xeon).", "r²SCAN+U single point, 4 runs (28 atoms): from 18 s (24 k-points, light settings) to 50 s (32 k-points, spin-polarised, light settings) on 4 vCPUs (AMD EPYC), summing to 2.6 min.", "r²SCAN+U single point, 16 runs: from 12 s (28 atoms, 24 k-points, spin-polarised, light settings) to 52 s (28 atoms, 108 k-points, spin-polarised) on 16 vCPUs (AMD EPYC), summing to 6.8 min.", "r²SCAN+U relaxation, 2 runs (28 atoms, 24 k-points): 21 s (8 steps) and 30 s (spin-polarised, 5 steps) on 16 vCPUs (AMD EPYC).", "r²SCAN+U single point with band energies, 3 runs (28 atoms, 108 k-points, spin-polarised): from 73 s (bands at 10 k-points) to 1.9 min (bands at 71 k-points) on 16 vCPUs (AMD EPYC), summing to 4.4 min.", "Together these used 3.4 vCPU-hours."]}}